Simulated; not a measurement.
{"property": "XPS core-level shifts at a defect", "host": "monoclinic ZrO₂", "formula": "ZrO2", "space_group": "P2_1/c", "defect": "an interstitial Zr", "symbol": "Zr_i(+4)", "charge": 4, "series": ["Core-level shifts of the host's atoms around native defects in monoclinic ZrO₂"], "method": "Every value is calculated by DFT, and not measured, in the plane-wave PAW program VASP 6.6.1. The cell has 144 sites, on a lattice from r²SCAN in our DFT code, with one mean-value k-point, a cutoff of 410 eV and the PAW files O and Zr_sv. The start is the lowest state of this charge in an earlier search of many sites, shapes and spins, in r²SCAN and HSE06. Its relaxation is in the meta-GGA r²SCAN, as a closed shell. That state's bonds, charges and core levels are used to choose at most three atoms, within 5.5 Å of the defect. On that structure, r²SCAN, the screened hybrid HSE06 and the GGA PBEsol give each one's binding energy as the difference of two total energies (ΔSCF), without and with a whole core hole. Its electron leaves the cell, the valence electrons relax, and the atoms and the other core electrons are held. The hole has no spin, and there is no spin–orbit coupling. Such an energy holds a constant of the PAW file, so only its shift is given, from a reference in the same supercell. Our own code aligns each cell with the perfect one by its far atoms' core levels, and takes out the potential of a charged defect's images, as Kumagai and Oba's point charges (Phys. Rev. B 89, 195205) in the crystal's calculated static permittivity. Bader charges are from critic2, with the smooth valence density summed in the whole density's basins, so they can differ from all-electron ones. The warm-ups start from neutral atoms' density, which in a charged cell draws a harmless warning from VASP's mixer (BRMIX).", "definitions": "A positive shift is to a higher binding energy. It's that between two peaks of one sample, with one Fermi level, in the limit of few defects. A defect that moves the Fermi level also moves all the peaks together, which isn't counted. A charged defect's own potential is counted, with no screening by free carriers or by a nearby defect of the other sign. The initial-state part is from the Kohn–Sham core level in the ground state, and the screening part is the rest, which is negative where the electrons screen the hole better than at the reference. The final state is the one that an SCF with a closed shell reached, and there are no satellites, widths or intensities. Few atoms lie beside a dilute defect, so a shift doesn't show that its peak could be seen. A small v is a vacancy.", "lab_check": "This method missed its lab check, whose mark was a mean miss of 25%. On 36 shifts of a host's atom with one or two known bonds changed, r²SCAN's mean miss was 0.63 eV, or 56% of the measured shifts' mean size (59% in HSE06 and 52% in PBEsol). Of the 34 that were measured at 0.3 eV or more, it gave 33 the right sign and 1 almost no shift, but it gave the smaller shift of Si–H in silicon the wrong sign. All are lines of O, C, Si, Ge or As, so no metal's line was checked, and none was measured at a lone defect in a bulk crystal. They are of the same bond at a surface, at an interface or in a film, where its strain, screening and charge differ. Our shift was too large in 13 of the 14 where our defect was charged (mostly O–H), and too small in 15 of the 22 where it was neutral. On 6 shifts between two forms of a guest, mostly in heavily doped or implanted samples, r²SCAN's mean miss was 2.55 eV (89%), with every sign right. Most of that miss is from two shifts in SiO₂ between forms of opposite charge, which it made about 2.5 times too large.", "known_error": "In our tests in r²SCAN, a cell about twice as large moved 35 shifts at 16 charged defects by a mean 0.02 eV (1.5% of their mean size) and at most 0.08, and 12 shifts at 6 neutral ones by a mean 0.04 eV (6%) and at most 0.15, at a deep defect in silicon. A cutoff of 600 eV with harder PAW files for the light elements moved 20 shifts by a mean 0.01 eV (0.7%). Like atoms' core levels in the perfect cells differ by up to 0.04 eV, and mostly by under 0.01, so a shift of under 0.1 eV means little. Searching 47 defects again, with three times the random moves, found a state that was over 0.1 eV lower at 5 of their 154 stable charges (3%), all in oxides.", "lines": [{"line": "Zr 3d", "atom": "Zr1", "which": "part of the defect itself, on no site of Zr's own or sharing one", "neighbours_in_r²SCAN": "7 O at 1.98 to 2.47 Å and 1 Zr at 2.69 Å", "Bader_charge_in_r²SCAN_e": 2.44, "against": "the line of Zr in the perfect crystal", "shift_eV": {"r²SCAN": 0.39, "HSE06": 0.45, "PBEsol": 0.33}, "agreement_between_methods": "The three methods agree on the sign. They span 0.12 eV, or 31% of their mean size.", "parts_in_r²SCAN_eV": {"initial_state": 0.52, "screening": -0.13}, "alignment_and_images_included_in_r²SCAN_eV": 0.79, "reference_sites_in_r²SCAN": [{"neighbours": "7 O at 2.05 to 2.27 Å", "Bader_charge_e": 2.66}]}, {"line": "O 1s", "atom": "O2", "which": "the O whose bonds the defect changes most, or one of several such, which is on or near a site of its own, 2.0 Å from the nearest part of the defect", "neighbours_in_r²SCAN": "4 Zr at 1.98 to 2.28 Å", "Bader_charge_in_r²SCAN_e": -1.3, "against": "the line of O on the same kind of site in the perfect crystal", "shift_eV": {"r²SCAN": 1.64, "HSE06": 1.75, "PBEsol": 1.58}, "shift_from_the_mean_line_of_all_its_sites_eV": {"r²SCAN": 1.42, "HSE06": 1.5, "PBEsol": 1.36}, "agreement_between_methods": "The three methods agree on the sign. They span 0.17 eV, or 10% of their mean size.", "parts_in_r²SCAN_eV": {"initial_state": 1.66, "screening": -0.02}, "alignment_and_images_included_in_r²SCAN_eV": 0.78, "reference_sites_in_r²SCAN": [{"share": 0.5, "neighbours": "4 Zr at 2.15 to 2.27 Å", "Bader_charge_e": -1.36, "shift_from_the_mean_eV": 0.22}, {"is_this_atom's": true, "share": 0.5, "neighbours": "3 Zr at 2.05 to 2.16 Å", "Bader_charge_e": -1.3, "shift_from_the_mean_eV": -0.22}]}, {"line": "Zr 3d", "atom": "Zr15", "which": "of the Zr at and around the defect, the one with the largest initial-state shift, which is on or near a site of its own, 3.3 Å from the nearest part of the defect", "neighbours_in_r²SCAN": "7 O at 2.08 to 2.22 Å", "Bader_charge_in_r²SCAN_e": 2.67, "against": "the line of Zr in the perfect crystal", "shift_eV": {"r²SCAN": 0.82, "HSE06": 0.86, "PBEsol": 0.79}, "agreement_between_methods": "The three methods agree on the sign. They span 0.07 eV, or 9% of their mean size.", "parts_in_r²SCAN_eV": {"initial_state": 0.83, "screening": -0.01}, "alignment_and_images_included_in_r²SCAN_eV": 0.75, "reference_sites_in_r²SCAN": [{"neighbours": "7 O at 2.05 to 2.27 Å", "Bader_charge_e": 2.66}]}], "structure_in_r²SCAN": {"shape": "One Zr lies between the sites, with 7 O at 1.98 to 2.47 Å and 1 Zr at 2.69 Å.", "largest_force_eV_per_Å": 0.03, "triplet_above_the_closed_shell_at_this_structure_and_k_point_eV": 3.27, "nearest_and_most_shifted_atoms": {"columns": "atom, x, y and z (Å from the defect's middle), Bader charge (e), and initial-state shift (eV; O 1s and Zr 3d) from its own site in the perfect crystal, or for one of the defect's own atoms from its reference", "rows": ["Zr1 0.000 0.000 0.000 +2.44 +0.52", "O2 1.179 1.500 -0.532 -1.30 +1.66", "O3 0.683 -1.136 -1.492 -1.30 +1.36", "O4 -1.652 1.088 0.608 -1.35 +1.10", "O5 0.178 -1.790 1.071 -1.31 +0.96", "O6 0.644 0.610 1.964 -1.34 +1.12", "O7 -1.097 0.956 -1.869 -1.37 +0.93", "O8 -2.041 -1.376 0.216 -1.37 +0.96", "Zr9 -1.324 -0.480 2.293 +2.56 +0.79", "Zr10 2.634 0.008 -1.370 +2.61 +0.73", "Zr11 -0.659 2.813 -0.812 +2.61 +0.62", "Zr12 -0.672 -2.814 -0.821 +2.64 +0.77", "Zr13 -2.959 -0.024 -1.205 +2.65 +0.56", "O14 2.957 -1.438 0.160 -1.35 +0.69", "Zr15 1.935 2.257 1.416 +2.67 +0.83", "O16 -1.681 -1.616 -2.416 -1.35 +0.56", "O17 -0.291 -1.155 3.831 -1.27 +1.15", "O18 -2.210 1.086 3.203 -1.32 +1.05", "O19 -2.757 -1.665 2.965 -1.32 +1.12"]}, "primitive_cell_Å": ["5.1534 0.0000 -0.0098", "0.0000 5.2249 0.0000", "-0.8617 0.0000 5.2606"], "supercell_matrix": [[-1, -2, -1], [1, -2, 1], [-2, 1, 1]], "nearest_image_Å": 12.5}, "run_times": ["r²SCAN relaxation in VASP, with core levels and a triplet's single point (145 atoms): 1,018 s on 16 vCPUs (Intel Xeon).", "r²SCAN relaxation of the perfect cell in VASP, with core levels and Bader charges (144 atoms): 405 s on 16 vCPUs (AMD EPYC).", "r²SCAN single point in VASP, and its Bader charges in critic2, 2 runs (144 to 145 atoms): 272 to 312 s each on 16 vCPUs (AMD EPYC).", "r²SCAN single points without a core hole and with each, in VASP, from a semilocal warm-up, 3 runs (144 to 145 atoms): 577 to 933 s each on 16 vCPUs (AMD EPYC, Intel Xeon).", "HSE06 single point without a core hole, in VASP, from a semilocal warm-up, 2 runs (144 to 145 atoms): 1,027 to 1,351 s each on 16 vCPUs (AMD EPYC).", "HSE06 single point with a core hole, in VASP, from a semilocal warm-up, 6 runs (144 to 145 atoms): 738 to 1,271 s each on 16 vCPUs (AMD EPYC, Intel Xeon).", "PBEsol single points without a core hole and with each, in VASP, from a semilocal warm-up, 3 runs (144 to 145 atoms): 239 to 752 s each on 16 vCPUs (AMD EPYC, Intel Xeon).", "PBEsol single point without a core hole, in VASP, from a semilocal warm-up (144 atoms): 140 s on 16 vCPUs (AMD EPYC)."]}